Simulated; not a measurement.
{"formula": "Pd2ZrSn", "space_group": "P6_3/mmc", "property": "orbital make-up of the electronic states", "method": {"name": "r²SCAN, with Löwdin's projections of the states", "program": "our DFT code", "known_error": "In our tests on 61 crystals, our DFT code and VASP agreed within 0.05 eV on a centre and 1 point on a share nine times in ten, but another choice of orbitals often changes a share by 10 to 60% of itself, and typically moves a centre by 0.1 eV, or by 0.3 for an early metal's d and 0.7 for a metal's p."}, "notes": ["Our DFT code projects the states on free atoms' orbitals, made orthogonal by Löwdin's method, and our own script averages over energy, so counts and shares are approximate.", "A shell's centre is the mean energy of the middle 80% of its filled states, over all its element's atoms, and its marks are the means around their 10% and 90% points. Its count includes its share of the bonds, so a formally empty shell has one too.", "Energies are from the Fermi level, and states are counted down to −12 eV, or −17 for Zr 4d, Sn 5s and Sn 5p. A shell may have gaps between its marks, so its centre is a mean and needn't be a level. Weight in a distant band can pull a mark far out, and the centre too.", "Densities of states are of both spins, and are converged to about 5%, except beside narrow peaks and in dips. Those at the Fermi level are averaged over about 0.1 eV, so beside a steep edge they take in its tail.", "The rest of the states lies in shells that aren't named, such as most elements' outer s, or in no orbital, as between the atoms. Most metals' empty p shells aren't projected on, so their neighbours' counts and shares take in part of that weight.", "These states are calculated without spin–orbit coupling, which would split Sn 5p."], "caution": "The crystal's structure or ground state is in some doubt; see the notes after the results.", "structure": {"cell": {"a": 4.48, "c": 8.543}, "sites": [["Pd", "4f", "1/3", "2/3", 0.589], ["Zr", "2c", "1/3", "2/3", 0.25], ["Sn", "2a", 0, 0, 0]], "relaxed_in": "r²SCAN", "starting_structure": "a calculated one from the Alexandria database"}, "values": {"filled_shells": {"Pd 4d": {"electrons_per_atom": 9.2, "centre_eV": -3.74, "lower_mark_eV": -5.2, "upper_mark_eV": -2.2}, "Zr 4d": {"electrons_per_atom": 2.8, "centre_eV": -2.42, "lower_mark_eV": -5.6, "upper_mark_eV": -0.3}, "Sn 5s": {"electrons_per_atom": 1.3, "centre_eV": -8.21, "lower_mark_eV": -9.5, "upper_mark_eV": -2.6}, "Sn 5p": {"electrons_per_atom": 2.9, "centre_eV": -3.35, "lower_mark_eV": -5.8, "upper_mark_eV": -0.6}}, "states_at_the_fermi_level_per_eV_per_atom": 0.68, "mean_states_per_eV_per_atom_in_ranges_from_the_fermi_level": {"−1.5 to 0 eV": 0.54, "−0.3 to 0 eV": 0.44, "0 to 0.3 eV": 0.66, "0 to 1.5 eV": 0.37}, "shares_at_the_fermi_level_percent": {"Zr 4d": 47, "Pd 4d": 26, "Sn 5p": 20, "Sn 5s": 1, "the rest": 6}, "states_at_the_fermi_level_per_eV_per_atom_of_its_element": {"Pd 4d": 0.36, "Zr 4d": 1.29, "Sn 5s": 0.022, "Sn 5p": 0.53}}, "ground_state": {"method": "r²SCAN", "program": "our DFT code", "energy_above_hull_meV_per_atom": 73, "magnetic_order": "none"}, "notes_on_the_results": {"notes": ["Within 1.5 eV of the Fermi level the density of states, per eV and atom and averaged over about 0.1 eV, is highest (0.70) at +0.05 eV. It stays above half of that from −0.18 to +0.58 eV. Within 1.5 eV of the Fermi level it is lowest (0.14) at +1.25 eV.", "The remaining notes are on the crystal's structure and ground state.", "Another structure of this formula, one from the Materials Project in space group Fm-3m, lies 25 meV per atom below the crystal."]}, "run_times": {"this_property": ["Our DFT code, r²SCAN single point with density of states (8 atoms, 324 k-points, 2,312-point k-mesh for the density of states): 87 s on 4 vCPUs (Intel Xeon)."]}}